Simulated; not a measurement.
{"property": "hyperfine couplings of a paramagnetic defect, as ESR and ENDOR would see them", "host": "zinc-blende GaP", "formula": "GaP", "defect": "O on a site of P next to Si on a site of Ga", "symbol": "O_P–Si_Ga", "charge": 1, "spin_S": "1/2", "method": "Every coupling is calculated by DFT, and not measured, in the plane-wave PAW program VASP 6.6.1 (a patched build), with the tensors as in Szász, Hornos, Marsman and Gali (Phys. Rev. B 88, 075202). Each is under its method's name: the screened hybrid HSE06; DD-PBE0, an unscreened hybrid with a share of 1/ε∞ = 0.107 of exact exchange (with ε∞ from r²SCAN in our DFT code); the meta-GGA r²SCAN; or the GGA PBEsol. With less exact exchange a trapped carrier tends to spread further. The cell has 216 sites, on r²SCAN's lattice from our DFT code, with one mean-value k-point, a cutoff of 400 eV and the PAW files Ga_GW, O, P_GW and Si_GW. The starting structure and the spin came from an earlier search over sites, shapes and spins, in r²SCAN and HSE06 in our DFT code. HSE06 relaxed it at that spin, aiming at forces under 0.05 eV/Å. Each method was then made self-consistent at that one structure and spin, from HSE06's orbitals. To show the one k-point's error, which is probably smaller in the hybrids, PBEsol was also run on a 2×2×2 Monkhorst–Pack mesh. The contact term includes VASP's perturbative term for the core's polarisation at O, which VASP finds with a GGA's potential in every method. It leaves out the frozen core's polarisation at Ga, P and Si. No quadrupole coupling is given for Ga, as the field gradient there depends too much on the PAW file or on spin–orbit coupling. The calculation is scalar-relativistic, with no spin–orbit coupling, and so has no g shift and no orbital term. It has no vibrations either. Nuclear spins, moments and abundances are from EasySpin's table, after Stone (IAEA INDC(NDS)-0658 and 0650).", "lab_check": "For nuclei other than transition-metal guests' own, the method passed its check against 73 measured couplings of 45 centres: HSE06's median error in a coupling's size was 7%, with 65 within 30%. DD-PBE0's was 7%, r²SCAN's 10% and PBEsol's 19%. HSE06's median error in 16 measured quadrupole couplings' sizes was 8%, and 58 of 71 centres had the point group of their source's model. Signs weren't checked, and many of the measured values were read from abstracts or from others' tables. Another 8 measured centres have no finished calculation.", "known_error": "In tests in HSE06 on a few centres, the largest coupling of the atom with the most spin changed by up to 7% in a cell twice as large (5 centres, in SiC, AlN, Si₃N₄ and HfO₂), by up to 3% with a higher cutoff and finer grids (9 centres), and by under 1% when relaxed further (10). In the first two of those tests, weaker couplings changed by up to 11% and 6%. All of those were at the Γ point. For five more centres in smaller cells of InGaZnO₄, In₂O₃ and ZnO, three of them at a mean-value point, the higher cutoff and finer grids changed none by over 4%. In narrower gaps the spin reaches further, and the errors are larger: for Se⁺ in Si, in PBEsol, 512 sites on a mesh changed the nearest Si's coupling by about 20%, and a weaker one by over a factor of two. Each PAW file was tested on a few small radicals or free ions, against all-electron X2C in PySCF in the same functional, with the coupling's operator by our own code. Each isotope below has VASP's error in a for the worst test with s-like spin, and for the worst with pure p or d spin, whose a comes from polarisation alone, where there was such a test. Those errors are percentages of the all-electron HSE06 value, and a positive one lies on the side away from zero. With p or d spin, much of r²SCAN's and PBEsol's difference from HSE06 in a is this error in the core's treatment, so b and the atoms' spins compare the functionals more fairly. The field gradients weren't tested in that way. Quadrupole couplings of B, Zn, Ga, Ge and In may be somewhat off. Searching 61 defects again, with three times the random moves, found a lower state at 7 of their 183 stable charges (4%).", "definitions": "Couplings are for H = S·A·I, with the state's whole spin S, and include the sign of the isotope's magnetic moment. The isotropic part a is the contact term. The axial part b is half of the dipolar principal value of largest size, so an axial tensor has a + 2b along its axis and a − b across it. At g = 2, 28.0 MHz splits a line by 1 mT. Vzz is the electric field gradient's principal value of largest size, and η is |Vxx − Vyy|/|Vzz|. In the methods other than HSE06, b and Vzz are from the principal values whose axes lie nearest to HSE06's. An atom's spin is the net spin, in electrons, of all the space that is nearer to it than to any other atom, so a vacancy's is shared among its neighbours. The parts by angular momentum are those within its PAW sphere, which misses much of a diffuse orbital and can take in some of a neighbour's. Places are in Å from the defect's middle. They and the axes are in the Cartesian frame of the primitive cell below. A small v is a vacancy.", "notes": ["In the search this charge was never the lowest, at any Fermi level in the gap, so it would be seen only out of equilibrium, as after light or irradiation."], "structure_in_HSE06": {"in_words": "One Si lies on a 4-fold site of Ga, with 1 O at 1.64 Å and 3 P at 2.27 to 2.34 Å. One O lies 0.79 Å from a 4-fold site of P, with 1 Si at 1.64 Å and 1 Ga at 2.00 Å. Those two atoms are 1.64 Å apart.", "atoms_as_element_x_y_z_spin": ["Si 0.35 0.52 -0.52 0.02", "O -0.35 -0.52 0.52 0.09", "Ga 0.31 -1.86 1.86 0.02", "P 1.62 -0.64 -2.00 0.00", "P 1.62 2.00 0.64 0.00", "P -1.00 1.88 -1.88 0.00", "Ga -2.57 0.67 2.06 0.24", "Ga -2.58 -2.06 -0.68 0.24"]}, "spin_on_all_atoms_by_element": {"HSE06": {"Ga": 0.63, "O": 0.09, "P": 0.26, "Si": 0.02}, "DD-PBE0": {"Ga": 0.61, "O": 0.09, "P": 0.28, "Si": 0.02}, "r²SCAN": {"Ga": 0.62, "O": 0.08, "P": 0.28, "Si": 0.02}, "PBEsol": {"Ga": 0.59, "O": 0.08, "P": 0.3, "Si": 0.02}, "PBEsol on the mesh": {"Ga": 0.58, "O": 0.09, "P": 0.3, "Si": 0.02}}, "isotopes": {"¹⁷O": {"I": "5/2", "γ/2π_MHz/T": -5.774, "Q_barn": -0.0256, "natural_abundance_percent": 0.038, "tests_on_radicals": {"with s-like spin": {"all_electron_a_in_HSE06_MHz": -275, "VASP's_error_percent": {"HSE06": 3, "r²SCAN": 15, "PBEsol": 6}}, "with pure p spin": {"all_electron_a_in_HSE06_MHz": -58.8, "VASP's_error_percent": {"HSE06": 5, "r²SCAN": 69, "PBEsol": 19}}, "VASP's_error_in_b_in_HSE06_percent": 2}}, "²⁹Si": {"I": "1/2", "γ/2π_MHz/T": -8.465, "natural_abundance_percent": 4.6832, "tests_on_radicals": {"with s-like spin": {"all_electron_a_in_HSE06_MHz": -416, "VASP's_error_percent": {"HSE06": 1, "r²SCAN": -5, "PBEsol": 2}}, "with pure p spin": {"all_electron_a_in_HSE06_MHz": -145, "VASP's_error_percent": {"HSE06": 3, "r²SCAN": -15, "PBEsol": 8}}, "VASP's_error_in_b_in_HSE06_percent": -1}}, "⁶⁹Ga": {"I": "3/2", "γ/2π_MHz/T": 10.248, "Q_barn": 0.171, "natural_abundance_percent": 60.108, "tests_on_radicals": {"with s-like spin": {"all_electron_a_in_HSE06_MHz": 1783, "VASP's_error_percent": {"HSE06": 1, "r²SCAN": -4, "PBEsol": 1}}, "with pure p spin": {"all_electron_a_in_HSE06_MHz": -310, "VASP's_error_percent": {"HSE06": 6, "r²SCAN": 39, "PBEsol": 2}}, "VASP's_error_in_b_in_HSE06_percent": 3}}, "³¹P": {"I": "1/2", "γ/2π_MHz/T": 17.251, "natural_abundance_percent": 100.0, "tests_on_radicals": {"with s-like spin": {"all_electron_a_in_HSE06_MHz": 1159, "VASP's_error_percent": {"HSE06": 2, "r²SCAN": -4, "PBEsol": 3}}, "with pure p spin": {"all_electron_a_in_HSE06_MHz": 131, "VASP's_error_percent": {"HSE06": 14, "r²SCAN": -21, "PBEsol": 31}}, "VASP's_error_in_b_in_HSE06_percent": -1}}}, "about_the_shells": "No symmetry was imposed on the runs. The approximate point group has those of the crystal's operations that keep the nearby atoms within 0.07 Å (0.2 Å in a flexible network, if its bonds match), and the main spins and their couplings within 15%, in HSE06 or on a mesh if one was run. Spins and tensors are averaged over it, since the supercell and its k-point often have less symmetry than the defect. Where they split like nuclei by more than that, the group found is too low. A shell is the nuclei of one element that lie about as far from the defect's middle and whose principal values match within about 5% of the largest, by symmetry or by chance. Its values are their mean, and its place, neighbours and axis are those of one of them. Only the defect's own atoms, those with the most spin and the most strongly coupled are given, and none that lies nearly as close to the defect's image in the next cell. The values are for one frozen structure, whose spin can be gathered on fewer atoms than ESR finds. A real centre that hops or tunnels between like distortions shows their average, and one on another of the host's sites may differ.", "approximate_point_group": "Cs", "shells": [{"nucleus": "¹⁷O", "count": 1, "role": "the defect's own", "place_Å": "-0.35 -0.52 0.52", "from_the_nearest_atom_with_the_most_spin_Å": 2.96, "neighbours": "1 Si at 1.64 Å and 1 Ga at 2.00 Å", "spin_on_each_atom": {"HSE06": 0.088, "DD-PBE0": 0.086, "r²SCAN": 0.085, "PBEsol": 0.084, "PBEsol on the mesh": 0.085}, "spin_in_its_sphere_in_HSE06": {"s": 0.016, "p": 0.019}, "isotropic_a_MHz": {"HSE06": -149, "DD-PBE0": -147, "r²SCAN": -146, "PBEsol": -144, "PBEsol on the mesh": -149}, "core's_part_of_a_in_HSE06_MHz": 0.07, "axial_b_MHz": {"HSE06": -4.84, "DD-PBE0": -4.64, "r²SCAN": -4.94, "PBEsol": -4.23, "PBEsol on the mesh": -4.42}, "principal_values_in_HSE06_MHz": [-158, -145, -143], "axis_of_b_in_HSE06": "0.99 0.10 -0.10", "quadrupole_coupling_eQVzz/h_MHz": {"HSE06": -5.43, "DD-PBE0": -5.25, "r²SCAN": -5.21, "PBEsol": -4.98, "PBEsol on the mesh": -4.93}, "η_in_HSE06": 0.33}, {"nucleus": "²⁹Si", "count": 1, "role": "the defect's own", "place_Å": "0.35 0.52 -0.52", "from_the_nearest_atom_with_the_most_spin_Å": 3.9, "neighbours": "1 O at 1.64 Å and 3 P at 2.27 to 2.34 Å", "spin_on_each_atom": {"HSE06": 0.02, "DD-PBE0": 0.022, "r²SCAN": 0.021, "PBEsol": 0.024, "PBEsol on the mesh": 0.024}, "spin_in_its_sphere_in_HSE06": {"s": 0.001, "p": 0.007}, "isotropic_a_MHz": {"HSE06": -11.3, "DD-PBE0": -13.5, "r²SCAN": -13.5, "PBEsol": -15.6, "PBEsol on the mesh": -12.6}, "axial_b_MHz": {"HSE06": -2.37, "DD-PBE0": -2.48, "r²SCAN": -2.42, "PBEsol": -2.59, "PBEsol on the mesh": -2.74}, "principal_values_in_HSE06_MHz": [-16.0, -8.99, -8.82], "axis_of_b_in_HSE06": "-0.21 -0.69 0.69"}, {"nucleus": "⁶⁹Ga", "count": 2, "role": "the one with the most spin in HSE06", "place_Å": "-2.58 -2.07 -0.68", "neighbours": "3 P at 2.33 to 2.36 Å", "spin_on_each_atom": {"HSE06": 0.241, "DD-PBE0": 0.227, "r²SCAN": 0.237, "PBEsol": 0.21, "PBEsol on the mesh": 0.207}, "spin_in_its_sphere_in_HSE06": {"s": 0.038, "p": 0.13, "d": 0.001}, "isotropic_a_MHz": {"HSE06": 584, "DD-PBE0": 547, "r²SCAN": 605, "PBEsol": 481, "PBEsol on the mesh": 462}, "axial_b_MHz": {"HSE06": 52.7, "DD-PBE0": 51.0, "r²SCAN": 53.7, "PBEsol": 47.5, "PBEsol on the mesh": 47.1}, "principal_values_in_HSE06_MHz": [689, 533, 529], "axis_of_b_in_HSE06": "0.54 0.59 0.61"}, {"nucleus": "⁶⁹Ga", "count": 2, "place_Å": "-5.21 -4.78 -0.69", "from_the_nearest_atom_with_the_most_spin_Å": 3.78, "neighbours": "4 P at 2.36 to 2.37 Å", "spin_on_each_atom": {"HSE06": 0.016, "DD-PBE0": 0.016, "r²SCAN": 0.015, "PBEsol": 0.016, "PBEsol on the mesh": 0.015}, "spin_in_its_sphere_in_HSE06": {"s": 0.005, "p": 0.007, "d": 0.003}, "isotropic_a_MHz": {"HSE06": 72.9, "DD-PBE0": 72.8, "r²SCAN": 72.1, "PBEsol": 71.5, "PBEsol on the mesh": 61.4}, "axial_b_MHz": {"HSE06": 3.66, "DD-PBE0": 3.55, "r²SCAN": 3.81, "PBEsol": 3.29, "PBEsol on the mesh": 3.24}, "principal_values_in_HSE06_MHz": [80.2, 69.9, 68.6], "axis_of_b_in_HSE06": "0.44 0.38 0.81"}, {"nucleus": "³¹P", "count": 2, "place_Å": "-3.87 -0.70 3.42", "from_the_nearest_atom_with_the_most_spin_Å": 2.33, "neighbours": "4 Ga at 2.33 to 2.37 Å", "spin_on_each_atom": {"HSE06": 0.038, "DD-PBE0": 0.039, "r²SCAN": 0.039, "PBEsol": 0.037, "PBEsol on the mesh": 0.037}, "spin_in_its_sphere_in_HSE06": {"s": 0.003, "p": 0.013, "d": 0.003}, "isotropic_a_MHz": {"HSE06": 48.3, "DD-PBE0": 43.2, "r²SCAN": 54.7, "PBEsol": 36.7, "PBEsol on the mesh": 31.9}, "axial_b_MHz": {"HSE06": 10.4, "DD-PBE0": 10.6, "r²SCAN": 10.6, "PBEsol": 9.87, "PBEsol on the mesh": 10.2}, "principal_values_in_HSE06_MHz": [69.2, 39.2, 36.6], "axis_of_b_in_HSE06": "-0.64 -0.43 0.64"}, {"nucleus": "⁶⁹Ga", "count": 2, "place_Å": "-5.21 3.42 2.06", "from_the_nearest_atom_with_the_most_spin_Å": 3.8, "neighbours": "4 P at 2.36 to 2.38 Å", "spin_on_each_atom": {"HSE06": 0.013, "DD-PBE0": 0.013, "r²SCAN": 0.012, "PBEsol": 0.012, "PBEsol on the mesh": 0.013}, "spin_in_its_sphere_in_HSE06": {"s": 0.003, "p": 0.005, "d": 0.003}, "isotropic_a_MHz": {"HSE06": 51.8, "DD-PBE0": 49.4, "r²SCAN": 50.0, "PBEsol": 44.8, "PBEsol on the mesh": 52.3}, "axial_b_MHz": {"HSE06": 2.98, "DD-PBE0": 2.88, "r²SCAN": 3.1, "PBEsol": 2.66, "PBEsol on the mesh": 2.68}, "principal_values_in_HSE06_MHz": [57.7, 49.3, 48.3], "axis_of_b_in_HSE06": "-0.45 0.42 0.79"}, {"nucleus": "⁶⁹Ga", "count": 2, "place_Å": "-2.47 -4.75 -3.39", "from_the_nearest_atom_with_the_most_spin_Å": 3.82, "neighbours": "4 P at 2.36 to 2.39 Å", "spin_on_each_atom": {"HSE06": 0.01, "DD-PBE0": 0.01, "r²SCAN": 0.01, "PBEsol": 0.011, "PBEsol on the mesh": 0.01}, "spin_in_its_sphere_in_HSE06": {"s": 0.003, "p": 0.004, "d": 0.001}, "isotropic_a_MHz": {"HSE06": 53.5, "DD-PBE0": 55.5, "r²SCAN": 54.4, "PBEsol": 57.1, "PBEsol on the mesh": 44.2}, "axial_b_MHz": {"HSE06": 2.06, "DD-PBE0": 2.09, "r²SCAN": 2.21, "PBEsol": 2.02, "PBEsol on the mesh": 1.92}, "principal_values_in_HSE06_MHz": [57.7, 51.9, 51.1], "axis_of_b_in_HSE06": "0.85 0.37 0.39"}, {"nucleus": "³¹P", "count": 2, "place_Å": "-3.85 -0.67 -2.04", "from_the_nearest_atom_with_the_most_spin_Å": 2.33, "neighbours": "4 Ga at 2.33 to 2.38 Å", "spin_on_each_atom": {"HSE06": 0.034, "DD-PBE0": 0.034, "r²SCAN": 0.034, "PBEsol": 0.033, "PBEsol on the mesh": 0.032}, "spin_in_its_sphere_in_HSE06": {"s": 0.002, "p": 0.011, "d": 0.003}, "isotropic_a_MHz": {"HSE06": 32.6, "DD-PBE0": 27.5, "r²SCAN": 37.8, "PBEsol": 21.4, "PBEsol on the mesh": 23.3}, "axial_b_MHz": {"HSE06": 9.34, "DD-PBE0": 9.68, "r²SCAN": 9.67, "PBEsol": 9.32, "PBEsol on the mesh": 8.61}, "principal_values_in_HSE06_MHz": [51.2, 24.4, 22.1], "axis_of_b_in_HSE06": "0.63 -0.42 0.66"}], "agreement_between_methods": {"about": "Each is against HSE06. The overlap is 1 − Σ|s − s′|/Σ(|s| + |s′|) over all atoms, and is 1 where their spins are the same. The counts and the mean are over the shells above that have a principal value of 5 MHz or more in HSE06, and the mean is of the changes' sizes, in the principal value whose axis lies nearest to that of HSE06's largest.", "DD-PBE0": {"overlap_of_the_atoms'_spins": 0.97, "shells_with_the_same_sign_of_a": "8 of 8", "same_strongest_shell": true, "mean_change_in_the_largest_principal_value_percent": 6}, "r²SCAN": {"overlap_of_the_atoms'_spins": 0.98, "shells_with_the_same_sign_of_a": "8 of 8", "same_strongest_shell": true, "mean_change_in_the_largest_principal_value_percent": 6}, "PBEsol": {"overlap_of_the_atoms'_spins": 0.93, "shells_with_the_same_sign_of_a": "8 of 8", "same_strongest_shell": true, "mean_change_in_the_largest_principal_value_percent": 14}}, "host_crystal": {"space_group": "F-43m", "primitive_cell_Å": ["2.7260 -2.7260 0.0000", "-2.7260 0.0000 -2.7260", "2.7260 2.7260 0.0000"], "supercell_matrix": [[-3, -6, -3], [-3, 0, 3], [-3, 0, -3]], "nearest_image_Å": 16.4}, "run_times": ["a rough start in PBEsol or PBEsol+U, an HSE06 relaxation, and the couplings in HSE06 and then in the three other methods, and in PBEsol on a mesh, in VASP (216 atoms): 9,141 s on 32 vCPUs (AMD EPYC)."]}